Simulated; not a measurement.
{"formula": "Ba2MgAsP", "space_group": "Cmc2_1", "property": "infrared spectrum", "method": {"name": "r²SCAN+rVV10, from the harmonic vibrations at Γ and the Born charges, with the response to a field in r²SCAN", "program": "dft", "known_error": "In our tests of r²SCAN on 200 measured infrared and Raman lines of 41 crystals, half of the frequencies were within 1.6% and nine in ten within 7%, soft ones worst, but no intensity was compared with a measurement."}, "notes": ["By symmetry, the optical modes are 5A2, seen in Raman spectra alone; and 9A1 + 4B1 + 9B2, seen in both Raman and infrared spectra.", "Only a few kinds of bond are examined in naming a mode's motion, so it may also stretch others.", "The lines are at their harmonic, transverse frequencies. Stability away from Γ wasn't calculated. Intensities are areas, averaged over directions and for a mole of the formula as it's written. A relative one has the largest as 100, and is null where symmetry forbids the line. Brackets give the direction of the field that is absorbed. Only the main shares of the kinetic energy are given.", "The remaining notes are on the crystal's structure and ground state.", "The gap in r²SCAN+rVV10 is typically 20 to 30% too narrow, by our tests."], "values": {"infrared_active_lines": 22, "strongest_line_cm-1": 197, "its_intensity_km_per_mol": 447, "total_intensity_km_per_mol": 2094, "highest_polar_longitudinal_frequency_cm-1": 297, "lines": [{"frequency_cm-1": 59, "symmetry": "A2", "relative_intensity": null, "raman_active": true, "kinetic_energy": "Ba 93%"}, {"frequency_cm-1": 62, "symmetry": "B1 (∥ a)", "relative_intensity": 0, "raman_active": true, "kinetic_energy": "Ba 96%"}, {"frequency_cm-1": 70, "symmetry": "A1 (∥ c)", "relative_intensity": 0, "raman_active": true, "kinetic_energy": "Ba 78%, As 15%"}, {"frequency_cm-1": 70, "symmetry": "B2 (∥ b)", "relative_intensity": 0, "raman_active": true, "kinetic_energy": "Ba 76%, As 16%"}, {"frequency_cm-1": 78, "symmetry": "A1 (∥ c)", "relative_intensity": 0, "raman_active": true, "kinetic_energy": "Ba 89%"}, {"frequency_cm-1": 81, "symmetry": "A2", "relative_intensity": null, "raman_active": true, "kinetic_energy": "Ba 95%"}, {"frequency_cm-1": 85, "symmetry": "A1 (∥ c)", "relative_intensity": 0, "raman_active": true, "kinetic_energy": "Ba 91%"}, {"frequency_cm-1": 102, "symmetry": "B2 (∥ b)", "relative_intensity": 0, "raman_active": true, "kinetic_energy": "Ba 82%"}, {"frequency_cm-1": 111, "symmetry": "A2", "relative_intensity": null, "raman_active": true, "kinetic_energy": "As 78%"}, {"frequency_cm-1": 114, "symmetry": "B2 (∥ b)", "relative_intensity": 37, "raman_active": true, "kinetic_energy": "Ba 63%, As 31%"}, {"frequency_cm-1": 115, "symmetry": "B2 (∥ b)", "relative_intensity": 12, "raman_active": true, "kinetic_energy": "Ba 64%, As 25%"}, {"frequency_cm-1": 117, "symmetry": "B1 (∥ a)", "relative_intensity": 28, "raman_active": true, "kinetic_energy": "As 67%, Ba 26%"}, {"frequency_cm-1": 123, "symmetry": "A1 (∥ c)", "relative_intensity": 17, "raman_active": true, "kinetic_energy": "As 67%, Ba 27%"}, {"frequency_cm-1": 146, "symmetry": "A1 (∥ c)", "relative_intensity": 21, "raman_active": true, "kinetic_energy": "As 38%, Mg 29%, Ba 28%"}, {"frequency_cm-1": 154, "symmetry": "B2 (∥ b)", "relative_intensity": 15, "raman_active": true, "kinetic_energy": "As 70%, Ba 29%"}, {"frequency_cm-1": 157, "symmetry": "A1 (∥ c)", "relative_intensity": 4, "raman_active": true, "kinetic_energy": "Mg 38%, As 32%, P 22%"}, {"frequency_cm-1": 185, "symmetry": "B1 (∥ a)", "relative_intensity": 73, "raman_active": true, "kinetic_energy": "P 88%"}, {"frequency_cm-1": 190, "symmetry": "A2", "relative_intensity": null, "raman_active": true, "kinetic_energy": "P 99%"}, {"frequency_cm-1": 190, "symmetry": "B2 (∥ b)", "relative_intensity": 4, "raman_active": true, "kinetic_energy": "Mg 43%, P 40%"}, {"frequency_cm-1": 197, "symmetry": "A1 (∥ c)", "relative_intensity": 100, "raman_active": true, "kinetic_energy": "P 63%, Mg 28%", "motion": "stretches Mg–P"}, {"frequency_cm-1": 203, "symmetry": "A1 (∥ c)", "relative_intensity": 0, "raman_active": true, "kinetic_energy": "P 85%"}, {"frequency_cm-1": 211, "symmetry": "B2 (∥ b)", "relative_intensity": 17, "raman_active": true, "kinetic_energy": "Mg 42%, P 37%", "motion": "stretches Mg–P"}, {"frequency_cm-1": 243, "symmetry": "B2 (∥ b)", "relative_intensity": 0, "raman_active": true, "kinetic_energy": "P 91%", "motion": "stretches Mg–P"}, {"frequency_cm-1": 254, "symmetry": "B2 (∥ b)", "relative_intensity": 52, "raman_active": true, "kinetic_energy": "Mg 81%, P 15%", "motion": "stretches Mg–P and Mg–As"}, {"frequency_cm-1": 262, "symmetry": "A2", "relative_intensity": null, "raman_active": true, "kinetic_energy": "Mg 88%", "motion": "stretches Mg–As"}, {"frequency_cm-1": 262, "symmetry": "B1 (∥ a)", "relative_intensity": 72, "raman_active": true, "kinetic_energy": "Mg 86%", "motion": "stretches Mg–As"}, {"frequency_cm-1": 263, "symmetry": "A1 (∥ c)", "relative_intensity": 16, "raman_active": true, "kinetic_energy": "Mg 82%"}]}, "structure": {"cell": {"a": 4.539, "b": 17.186, "c": 7.99}, "sites": [["Ba", "4a", 0, 0.0417, 0], ["Ba", "4a", 0, 0.2008, 0.3191], ["Mg", "4a", 0, 0.4087, 0.1383], ["As", "4a", 0, 0.1686, 0.7116], ["P", "4a", 0, 0.4466, 0.8044]], "relaxed_in": "r²SCAN+rVV10", "starting_structure": "a calculated one, made by putting other elements into a structure from the Materials Project or the Crystallography Open Database and relaxing it with the learned potential PET-OMat"}, "ground_state": {"method": "r²SCAN+rVV10", "program": "dft", "energy_above_hull_meV_per_atom": 9, "magnetic_order": "none"}, "notes_on_the_results": {"notes": ["The Born charges, as means over directions and each element's atoms, are 2.38 for Ba, 1.75 for Mg, −3.15 for As and −3.36 for P. A line's dipole needn't follow from the mean Born charges, since their principal values run from 1.64 to 3.28 for Ba."]}, "run_times": {"this_property": ["r²SCAN+rVV10 finite-difference Γ-point phonons with their ground state (10 atoms, 48 k-points): 72 s on 16 vCPUs (Intel Xeon).", "r²SCAN DFPT permittivity and Born charges with their ground state (10 atoms, 48 k-points, 384-point k-mesh for the density and further k-points of its own for the field's response): 4.9 min on 4 vCPUs (Intel Xeon 6975P-C).", "Together these used 39 vCPU-minutes."]}}